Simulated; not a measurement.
{"fragment": "CNH", "formula": "CHN", "face": "ScSi(010)", "about": "Part of a network of reactions for the thermal atomic layer deposition of ScSi on itself. The slab was cut from the crystal at rev-vdW-DF2's lattice (a = 3.975, b = 9.870, c = 3.658 Å), and is 7.6 Å thick, with its lowest 50% of atoms held and Sc and Si outermost. In rev-vdW-DF2 it had the lowest surface energy of 26 endings of 9 low-index faces that aren't polar, each in its smallest cell, at chemical potentials midway between those of the film's equilibria with its two neighbouring solids. In rev-vdW-DF2's tests of this slab with Cl, CO and an adatom, a finer k-mesh than the energies' moved an energy of adsorption by up to 0.01 eV (0.6%), a wider cell (where the site was the same) by 0.007 eV (0.3%), and more held layers by 0.02 eV (1.1%), where the percentages are of those energies' mean size. Its low work function can bring the program's warning of density in the vacuum, but 7.5 Å more vacuum moved the energies of HN(CH₃)₂, CH₃ and Br by at most 0.001 eV (0.1% of their binding).", "method": "Plane-wave PAW DFT. rev-vdW-DF2 made the structures and vibrations, from starts that learned potentials proposed, and r²SCAN+rVV10, optB88-vdW and RPBE are single points on those structures. optB88-vdW is close kin to rev-vdW-DF2, so their agreement shows little, and RPBE has no dispersion, so it binds large fragments too weakly. A star marks what is adsorbed. Each fragment is alone in its cell on a clean face, where a film that grows is crowded and rough. Energies are electronic, with no zero-point energy unless they say so. The slab is Sc32Si32, with its lowest 32 atoms held, in a cell of 1.16 nm² by 25 Å, with a dipole correction. Its k-mesh is 2×2 shifted for structures and 3×3 for energies, which are extrapolated from a Gaussian smearing of 0.2 eV. Each energy had a search for lower electronic states. rev-vdW-DF2's also tested for a magnet, and the other methods have spin only where it found one. Free molecules and solids were relaxed in rev-vdW-DF2 too, in cells and meshes of their own, and each method has one cutoff for them and the slab. Atoms count as bonded within 1.22 times the sum of their covalent radii plus 0.1 Å, and hollows of different stacking aren't told apart. Wavenumbers are with the slab held still, so by the reduced mass the stretch of a bond to one of its atoms is too low, by up to about half where that atom is much the lighter.", "search": "The learned potential PET-MAD relaxed 40 starts, which were made by docking it at random sites. It then tried 16 changes to the lowest. Another learned potential relaxed 96 more starts. DFT relaxed 3 of the proposed structures.", "known_errors": ["Against 9 binding energies of H, O and small molecules on Ru, Rh and Ir, derived from measurements, the mean absolute error was 0.33 eV (29% of the mean size) in rev-vdW-DF2, 0.49 (43%) in r²SCAN+rVV10, 0.33 (29%) in optB88-vdW and 0.29 (25%) in RPBE. In rev-vdW-DF2, all of them were too strong. RPBE's error is mostly that of NH₃ and two alkanes, which it binds too weakly or not at all. In rev-vdW-DF2, 7 differences between them of over 0.2 eV (0.61 on average) were 25% off, and 100% had the right sign. So rev-vdW-DF2 missed our pass mark (0.2 eV and 25%, with differences under 50% off and 85% right in sign). Trends between faces are barely tested. No measured case had a halogen, a precursor or a large ligand, or was on Mo or a compound.", "A random 75 early fragments were searched again, about three times as hard and from another seed. In rev-vdW-DF2 that found a state over 0.1 eV lower (3% of a mean formation energy) in 6 of them, by at most 0.8 eV. The larger ones among them had had about 50 to 65 starts on PET-MAD, where later ones have 112."], "first_starts_that_became_something_else_on_PET-MAD": {"CN* + H*": 1}, "formation_energy_eV": {"reaction": "CH4(g) + NH3(g) → CNH* + 3 H2(g)", "rev-vdW-DF2": 1.42, "r²SCAN+rVV10": 1.66, "optB88-vdW": 1.29, "RPBE": 2.08, "range": "0.79 eV, 49% of their mean size (0.37 eV without RPBE)", "signs": "agree"}, "in_rev-vdW-DF2": {"bonded": "C to 2 Sc and 1 Si; N to 2 Sc", "bonds_to_the_slab_Å": {"C1–Si(s)": [1.89], "C1–Sc(s)": [2.29, 2.48], "N2–Sc(s)": [2.23, 2.29]}, "own_bonds_Å": {"C1–N2": 1.43, "N2–H3": 1.03}, "bader_charge_e": -2.03, "bader_charges_e": {"C1": -1.11, "N2": -1.25, "H3": 0.33}, "work_function_eV": {"clean": 2.93, "with_it": 3.0}, "d_band_centre_of_the_bonded_atoms_when_clean_eV": 1.38, "largest_move_of_a_slab_atom_Å": 0.49, "wavenumbers_cm-1": "207 224 309 392 528 628 975 1146 3335", "poses_and_their_eV_above_it_on_the_structures_mesh": [["C to 2 Sc and 1 Si; N to 2 Sc", 0.0], ["C to 2 Sc; N to 1 Sc", 0.23]], "structure_Å": "C1 0.00 0.00 0.96; N2 0.68 -1.10 1.56; H3 0.80 -1.01 2.58; Si(s) -0.14 -0.30 -0.90; Sc(s) -0.28 2.13 0.15; Sc(s) 2.32 -0.33 0.16; Sc(s) 0.16 -2.76 0.17"}, "run_times": ["a search for a fragment's poses with the learned potential PET-MAD (67 atoms): 87 s on 16 vCPUs (AMD EPYC).", "relaxations with a learned potential, and not DFT (67 atoms): 10 s on one shared H100.", "rev-vdW-DF2 relaxation of a slab, 4 runs (64 to 67 atoms): 66 to 106 s each on 16 vCPUs (AMD EPYC, Intel Xeon).", "rev-vdW-DF2 single point on a slab, with a search for lower electronic states, 3 runs (64 to 67 atoms): 26 to 247 s each on 16 vCPUs (AMD EPYC, Intel Xeon).", "r²SCAN+rVV10 single point on a slab, with a search for lower electronic states, 2 runs (64 to 67 atoms): 80 to 99 s each on 16 vCPUs (AMD EPYC).", "optB88-vdW single point on a slab, with a search for lower electronic states, 2 runs (64 to 67 atoms): 34 to 53 s each on 16 vCPUs (AMD EPYC, Intel Xeon).", "RPBE single point on a slab, with a search for lower electronic states, 2 runs (64 to 67 atoms): 48 to 104 s each on 16 vCPUs (Intel Xeon).", "rev-vdW-DF2 force constants of an adsorbate by finite differences in the DFT code (67 atoms): 276 s on 16 vCPUs (Intel Xeon)."]}